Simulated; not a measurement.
{"formula": "SrCa2BiN", "space_group": "P4/mmm", "property": "relaxed structure and formation energy", "method": {"name": "r²SCAN+rVV10", "program": "our DFT code", "known_error": "On compounds with a large volume per atom in our tests, it missed measured formation enthalpies by 0.06 eV per atom and volumes by 1.7% on average. Its competing phases and elements may have used one too. Put on one zero, their energies agreed within 0.13 meV per atom in nine of ten, but about one magnetic run in fifty ended in another state."}, "notes": ["A learned potential took the relaxation's first steps, and DFT finished it. No distortion of lower symmetry was looked for, except any that an order of spins or orbitals brings, so the crystal may be unstable against one.", "The values with spin–orbit coupling rest on a further run, with no atom moved. All the others leave it out. In our tests on six compounds, our DFT code and VASP differed by 0.01 eV per atom on average in the coupling's effect on the formation energy.", "The hull is built from a list of measured and predicted phases of these elements, in the same method. Most of those were relaxed by a learned potential and then loosely by DFT, which in a few left the potential's cell as it was.", "Without spin–orbit coupling, which lowers free atoms of Tl, Pb, Bi and Po, the cohesive energy is too high.", "Our list of phases has no other structure of this formula, so none was compared.", "Its two gaps alone don't show whether spin–orbit coupling has inverted the bands.", "Without spin–orbit coupling, the gap in r²SCAN+rVV10 of a compound of Pb, Bi or Po can be far wider than the real one, as it is in PbTe and Bi₂Te₃.", "With spin–orbit coupling a gap in r²SCAN+rVV10 is usually too narrow, unless the bands are inverted, so it needn't be nearer the real one than the gap without."], "caution": "Some of these results are doubtful; see the notes after them.", "structure": {"cell": {"a": 4.905, "c": 5.155}, "sites": [["Sr", "1a", 0, 0, 0], ["Ca", "2e", 0, 0.5, 0.5], ["Bi", "1c", 0.5, 0.5, 0], ["N", "1b", 0, 0, 0.5]], "relaxed_in": "r²SCAN+rVV10", "before_relaxation": {"source": "a calculated one from the Alexandria database", "space_group": "P4/mmm", "cell": {"a": 4.955, "c": 5.22}, "sites": [["Sr", "1a", 0, 0, 0], ["Ca", "2e", 0, 0.5, 0.5], ["Bi", "1c", 0.5, 0.5, 0], ["N", "1b", 0, 0, 0.5]]}}, "values": {"formation_energy_eV_per_atom": -1.186, "energy_above_hull_meV_per_atom": 20, "cohesive_energy_eV_per_atom": 3.93, "band_gap_eV": 0.48, "gap_is_direct": true, "least_direct_gap_eV": 0.48, "density_g_per_cm3": 5.23, "volume_Å3_per_atom": 24.8, "magnetic_order": "none", "formation_energy_with_spin_orbit_eV_per_atom": -1.17, "band_gap_with_spin_orbit_eV": 0.18, "least_direct_gap_with_spin_orbit_eV": 0.18, "dimensions_of_bonding": 3, "is_polar": false, "nearest_neighbours_Å": {"Ca–N": 2.45, "Sr–N": 2.58, "Sr–Bi": 3.47}, "neighbours": {"Sr": "2 N at 2.58 Å (180° apart) and 4 Bi at 3.47 Å", "Ca": "2 N at 2.45 Å (180° apart), 4 Ca at 3.47 Å, 4 Sr at 3.56 Å and 4 Bi at 3.56 Å", "Bi": "4 Sr at 3.47 Å and 8 Ca at 3.56 Å [cuboctahedron]", "N": "4 Ca at 2.45 Å and 2 Sr at 2.58 Å [NCa₄Sr₂ octahedron]"}, "lowest_mixture_of_other_formulas": [{"formula": "Ca3BiN", "space_group": "Pm-3m", "share_of_atoms": 0.667, "formation_energy_eV_per_atom": -1.254, "structure_is_from": "the Materials Project"}, {"formula": "Sr3BiN", "space_group": "Pm-3m", "share_of_atoms": 0.333, "formation_energy_eV_per_atom": -1.11, "structure_is_from": "the Materials Project"}], "energy_above_that_mixture_meV_per_atom": 20}, "notes_on_the_results": {"notes": ["With a gap as narrow as this crystal's, r²SCAN+rVV10 can put the wrong valley lowest, as it does in Ge.", "The formation energy is relative to fcc Sr (ferromagnetic in r²SCAN+rVV10, unlike the real metal; the moments lower it by about 8 meV per atom), fcc Ca, rhombohedral Bi and N₂ molecules.", "No moments survive from a start with parallel spins.", "The band gap is direct, at Γ."]}, "run_times": {"relaxation_and_ground_state": ["The learned potential PET-MAD, first guess at the structure, which DFT may not use (5 atoms): 18 s on 4 vCPUs (AMD EPYC).", "Our DFT code, r²SCAN+rVV10 single point, 3 runs (5 atoms): from 5 s (5×5×5 k-mesh) to 10 s (320 k-points) on 4 vCPUs (AMD EPYC), summing to 25 s.", "Our DFT code, r²SCAN+rVV10 relaxation (5 atoms, 150 k-points, 5 steps): 10 s on 4 vCPUs (AMD EPYC).", "Our DFT code, r²SCAN+rVV10 single point with band energies, 2 runs (5 atoms, 192 k-points): 6 s (bands at 3 k-points) and 12 s (bands at 113 k-points) on 4 vCPUs (AMD EPYC).", "Our DFT code, r²SCAN+rVV10+SOC single point with band energies (5 atoms, 5×5×5 k-mesh, bands at 9 k-points): 8 s on 4 vCPUs (AMD EPYC).", "Our DFT code, r²SCAN+rVV10+SOC single point with band energies (5 atoms, 5×5×5 k-mesh, with a search for the band edges over many further k-points): 8 s on 16 vCPUs (AMD EPYC).", "Together these used 7.4 vCPU-minutes."]}}